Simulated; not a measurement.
{"formula": "CaFe2Si2", "space_group": "I4/mmm", "property": "magnetic ordering temperature, exchange couplings and magnons", "method": {"name": "r²SCAN linear response, with a classical Monte Carlo", "program": "The DFT code and UppASD 6.0.2"}, "notes": ["These values belong to the calculated collinear order, which may well not be the real one, and another order would have others.", "The spins are turned slightly, with all the electrons free to relax, and the energy is mapped on E = −Σ J e·e over pairs of unit vectors, so a positive J favours parallel spins.", "The model leaves out anisotropy, which can hold a collinear order against a small gain.", "The Curie–Weiss temperature is much rougher than an ordering temperature, and can have the wrong sign where couplings compete.", "A coupling's neighbours are the number of such pairs that an atom of its first site has, on average.", "The remaining notes are on the crystal's structure and ground state.", "r²SCAN can give a metal moments that are too large, or that the real one lacks, and can choose the wrong order."], "caution": "Some of these results are doubtful; see the notes after them.", "structure": {"cell": {"a": 3.896, "c": 10.414}, "sites": [["Ca", "2a", 0, 0, 0], ["Fe", "4d", 0, 0.5, 0.25], ["Si", "4e", 0, 0, 0.3795]], "relaxed_in": "r²SCAN", "starting_structure": "a calculated one from the Materials Project"}, "values": {"neel_temperature_K": null, "mean_field_temperature_K": null, "curie_weiss_temperature_K": 451, "model_keeps_the_order": false, "magnon_bandwidth_meV": null, "mean_spins_with_what_they_induce_μB": {"Fe": 2.24}, "chief_couplings": [{"pair": "Fe–Fe", "distance_Å": 2.75, "neighbours": 2, "spins": "parallel", "J_meV": 70.9}, {"pair": "Fe–Fe", "distance_Å": 2.75, "neighbours": 2, "spins": "opposed", "J_meV": -26.5}, {"pair": "Fe–Fe", "distance_Å": 3.9, "neighbours": 2, "spins": "opposed", "J_meV": 17.9}, {"pair": "Fe–Fe", "distance_Å": 3.9, "neighbours": 2, "spins": "parallel", "J_meV": -3.6}, {"pair": "Fe–Fe", "distance_Å": 5.51, "neighbours": 4, "spins": "opposed", "J_meV": -6.0}, {"pair": "Fe–Fe", "distance_Å": 5.89, "neighbours": 4, "spins": "opposed", "J_meV": 0.9}, {"pair": "Fe–Fe", "distance_Å": 5.89, "neighbours": 4, "spins": "parallel", "J_meV": 0.6}, {"pair": "Fe–Fe", "distance_Å": 6.16, "neighbours": 2, "spins": "parallel", "J_meV": 9.0}, {"pair": "Fe–Fe", "distance_Å": 6.16, "neighbours": 4, "spins": "opposed", "J_meV": 5.6}, {"pair": "Fe–Fe", "distance_Å": 6.16, "neighbours": 2, "spins": "parallel", "J_meV": 2.9}, {"pair": "Fe–Fe", "distance_Å": 6.5, "neighbours": 8, "spins": "half opposed", "J_meV": {"from": -2.9, "to": 3.3}}, {"pair": "Fe–Fe", "distance_Å": 8.26, "neighbours": 2, "spins": "opposed", "J_meV": -4.2}, {"pair": "Fe–Fe", "distance_Å": 8.26, "neighbours": 2, "spins": "parallel", "J_meV": -0.7}]}, "ground_state": {"method": "r²SCAN", "program": "dft", "energy_above_hull_meV_per_atom": null, "magnetic_order": "antiferromagnetic"}, "notes_on_the_results": {"notes": ["With all its spins parallel, the crystal lies 7.2 meV per spin above this order in r²SCAN, which is far more than in the model. So its spins don't follow the model, and none of these values can be relied on.", "In this calculation it is a metal.", "All of one atom's couplings add up to: Fe +186 meV. In such a sum each counts as positive where it favours this order. The model fades them out between 12 and 24 Å, and each sum is of the faded ones, though the chief couplings are given whole. Pairs that the crystal's symmetry relates have different couplings in this order, which no Heisenberg model on a rigid lattice would give. One cause may be that the order strains the cell, so that the pairs' lengths differ from those listed by up to 0.19 Å. The couplings are therefore averaged for all but the magnons, and then add up to: Fe +26.9 meV. In the model, parallel spins lie 45 meV per spin below this order, with the structure held.", "Cooled in UppASD, the model ends in another collinear order, 56 meV per spin below this order. That gain is 80.6% of the cooled state's energy. In that state the Fe–Fe pairs at 2.75 Å that are opposed in this order have a mean cosine of +1.00, and the Fe–Fe pairs at 5.51 Å that are opposed in this order have a mean cosine of +1.00.", "In a classical Monte Carlo (UppASD) the cooled state orders at 393 K, against 537 K in mean field. Since that state isn't the collinear order that was calculated, neither of its temperatures is given as a value. Couplings from small turns may not hold so far from the calculated order, so they suggest only that turning some spins would lower it.", "The response is on a k-mesh of 675 points, with a smearing of 0.1 eV.", "A metal's distant couplings converge slowly. In our test on 142 metals of up to 16 atoms, by the force theorem, a k-mesh 1.5 times as fine, with the couplings faded out by 36 Å, changed the mean-field temperature by a median 1%. It changed those stiffnesses and magnon speeds that we would give as values by a median 3%, and one in ten by over 14%, and it reversed the order's stability against small turns in 9 of the metals.", "The remaining notes are on the crystal's structure and ground state.", "In its magnetic order, a distortion strains the crystal by up to 1.4% and shifts atoms by up to 0.08 Å, which is averaged out in the structure that is given."]}, "run_times": {"this_property": ["r²SCAN single point (10 atoms, 120 k-points, spin-polarised, light settings): 10 s on 4 vCPUs (AMD EPYC).", "r²SCAN single point with exchange couplings (10 atoms, 675 k-points, spin-polarised): 9.1 min on 8 vCPUs (Intel Xeon).", "UppASD, classical Heisenberg Monte Carlo temperature scan with the model's ground state and spin waves (4 spins and 2,940 couplings per cell, supercells of some thousands of spins): 7.2 min on 4 vCPUs (AMD EPYC).", "Together these used 1.7 vCPU-hours."]}}